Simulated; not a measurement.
{"formula": "Ba3La2UAs6", "space_group": "C2/m", "property": "orbital make-up of the electronic states", "method": {"name": "r²SCAN+rVV10, with Löwdin's projections of the states", "program": "our DFT code", "known_error": "In our tests on 61 crystals, our DFT code and VASP agreed within 0.05 eV on a centre and 1 point on a share nine times in ten, but another choice of orbitals often changes a share by 10 to 60% of itself, and typically moves a centre by 0.1 eV, or by 0.3 for an early metal's d and 0.7 for a metal's p."}, "notes": ["Our DFT code projects the states on free atoms' orbitals, made orthogonal by Löwdin's method, and our own script averages over energy, so counts and shares are approximate.", "A shell's centre is the mean energy of the middle 80% of its filled states, over all its element's atoms, and its marks are the means around their 10% and 90% points. Its count includes its share of the bonds, so a formally empty shell has one too.", "Energies are from the valence-band top, and states are counted down to −12 eV, or −17 for Ba 5p, La 5d, U 6d, As 4s and As 4p. A shell may have gaps between its marks, so its centre is a mean and needn't be a level. Weight in a distant band can pull a mark far out, and the centre too.", "In reality the 5f states of U are much changed by spin–orbit coupling and by correlation, which are left out, so their figures are only a rough guide.", "The shares of the highest filled and the lowest empty state are means over any states that are degenerate with them. Those within 0.3 eV can differ, since a flatter band nearby can outweigh that state.", "The rest of the states lies in shells that aren't named, such as most elements' outer s, or in no orbital, as between the atoms. Most metals' empty p shells aren't projected on, so their neighbours' counts and shares take in part of that weight.", "The empty d shell of Ba is projected on for the shares, and not for the counts.", "The d shells of Ba, La and U are wide enough to take in part of the neighbours' states, so their weight in the filled states can be too high.", "The f shell of La is empty in the free atom, so its count is mixed in from other states, and its weight in the filled states depends much on the projection.", "These states are calculated without spin–orbit coupling, which would split Ba 5p."], "caution": "The crystal's structure or ground state is in some doubt; see the notes after the results.", "values": {"filled_shells": {"Ba 5p": {"electrons_per_atom": 6.0, "centre_eV": -12.8, "lower_mark_eV": -13.1, "upper_mark_eV": -12.1}, "La 5d": {"electrons_per_atom": 1.9, "centre_eV": null, "lower_mark_eV": null, "upper_mark_eV": -0.6}, "La 4f": {"electrons_per_atom": 0.2, "centre_eV": -0.76, "lower_mark_eV": -3.9, "upper_mark_eV": -0.2}, "U 6d": {"electrons_per_atom": 2.9, "centre_eV": null, "lower_mark_eV": null, "upper_mark_eV": -1.1}, "U 5f": {"electrons_per_atom": 2.7, "centre_eV": -0.6, "lower_mark_eV": -1.3, "upper_mark_eV": -0.3}, "As 4s": {"electrons_per_atom": 1.6, "centre_eV": -9.15, "lower_mark_eV": -10.1, "upper_mark_eV": -8.7}, "As 4p": {"electrons_per_atom": 4.1, "centre_eV": -1.19, "lower_mark_eV": -2.4, "upper_mark_eV": -0.4}}, "shares_within_0.3_eV_of_the_valence_band_top_percent": {"As 4p": 64, "U 5f": 13, "Ba 5d": 13, "La 5d": 3, "La 4f": 3, "the rest": 3}, "shares_within_0.3_eV_of_the_conduction_band_bottom_percent": {"U 5f": 81, "Ba 5d": 9, "La 5d": 6, "As 4p": 1, "U 6d": 1, "the rest": 1}, "shares_of_the_highest_filled_state_percent": {"As 4p": 69, "Ba 5d": 16, "U 5f": 7, "La 4f": 4, "La 5d": 1, "the rest": 3}, "shares_of_the_lowest_empty_state_percent": {"U 5f": 85, "Ba 5d": 7, "La 5d": 6, "U 6d": 1, "the rest": 1}}, "structure": {"cell": {"a": 7.632, "b": 13.202, "c": 7.884, "beta": 108.84}, "sites": [["Ba", "2a", 0, 0, 0], ["Ba", "4g", 0, 0.3286, 0], ["La", "4h", 0, 0.1659, 0.5], ["U", "2d", 0, 0.5, 0.5], ["As", "4i", 0.2658, 0, 0.7109], ["As", "8j", 0.2226, 0.3469, 0.7092]], "relaxed_in": "r²SCAN+rVV10", "starting_structure": "a calculated one from the Alexandria database"}, "ground_state": {"method": "r²SCAN+rVV10", "program": "our DFT code", "energy_above_hull_meV_per_atom": 41, "magnetic_order": "none"}, "notes_on_the_results": {"notes": ["Part of La 5d lies far down, among the s bands, which pull its lower mark down to −8.6 eV, and can pull its centre too, which comes out at −1.99 eV, so neither is given as a value.", "Part of U 6d lies far down, among the s bands, which pull its lower mark down to −9.3 eV, and can pull its centre too, which comes out at −2.82 eV, so neither is given as a value.", "The highest energy at which Ba 5p holds most of the states is −12.56 eV, and the next band begins 2.45 eV above that.", "The remaining notes are on the crystal's structure and ground state.", "At its size, the gap in r²SCAN+rVV10 is typically 20 to 40% too narrow, by our tests, and can be under half the real one."]}, "run_times": {"this_property": ["Our DFT code, r²SCAN+rVV10 single point with density of states, 2 runs (12 atoms, 100 k-points, 648-point k-mesh for the density of states): 67 to 82 s each on 16 vCPUs.", "Of these, the runs added for the analysis of the shells (methods run: r²SCAN+rVV10) used 22 vCPU-minutes.", "Of these, the runs added for the analysis of the band edges (methods run: r²SCAN+rVV10) used 18 vCPU-minutes.", "A calculation may also rest on runs that weren't added for it."]}}